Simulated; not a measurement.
{"formula": "BaAuScSe3", "space_group": "Cmcm", "property": "refractive index and optical absorption", "method": {"name": "r²SCAN+rVV10 by independent particles, moved to HSE06's gap, without excitons, local fields, phonons or spin–orbit coupling", "program": "dft", "known_error": "In our tests on 54 crystals with direct gaps over 1.2 eV, it missed the refractive index measured below the gap by 3% on average, while Abbe numbers were about a quarter too high, and absorption near the edge was often only half the measured."}, "notes": ["If p, d or f levels of Au form a band edge, spin–orbit coupling mixes them, which can brighten a weak or forbidden transition, though not one that parity forbids, and can shrink the spread between polarisations.", "The onsets share the error of HSE06's gap. In our tests on 150 semiconductors to which it gave 1 to 4 eV, HSE06 missed the measured gap by 0.3 eV on average, and was up to about 1 eV too narrow in ionic ones."], "caution": "Some of these results are doubtful; see the notes after them.", "values": {"refractive_index_at_long_wavelengths": 2.84, "electronic_permittivity": 8.06, "refractive_index_at_589_nm": 3.2, "refractive_index_at_589_nm_by_polarisation": {"along a": 3.16, "along b": 3.08, "along c": 3.36}, "birefringence_at_long_wavelengths": 0.189, "birefringence_at_589_nm": 0.278, "abbe_number": null, "onset_of_direct_absorption_at_1_per_μm_eV": 1.78, "onset_above_band_gap_eV": 0.17, "onset_of_direct_absorption_at_10_per_μm_eV": 2.71, "direct_absorption_at_589_nm_per_μm": 1.8, "efficiency_of_an_ideal_solar_cell_0.5_μm_thick_by_direct_absorption_percent": 21.8}, "structure": {"cell": {"a": 4.113, "b": 13.978, "c": 10.422}, "sites": [["Ba", "4c", 0, 0.247, 0.25], ["Au", "4c", 0, 0.5422, 0.25], ["Sc", "4a", 0, 0, 0], ["Se", "4c", 0, 0.925, 0.25], ["Se", "8f", 0, 0.3674, 0.5385]], "relaxed_in": "r²SCAN+rVV10", "starting_structure": "a calculated one from the Alexandria database"}, "ground_state": {"method": "r²SCAN+rVV10", "program": "dft", "energy_above_hull_meV_per_atom": 65, "magnetic_order": "none"}, "notes_on_the_results": {"notes": ["Every transition is moved up by 0.55 eV, which makes the least direct gap 1.77 eV, as in HSE06. The band gap in HSE06 is 1.61 eV, and without phonons nothing is absorbed between the two.", "The transition across r²SCAN+rVV10's least direct gap, at Γ, is weak: its Kane energy 2|p|²/m is 0.25 eV, as a mean over polarisations (0.74 along a, 0.00 along b and 0.00 along c). The first transition at that point whose mean Kane energy is 1 eV or more lies 0.59 eV higher.", "Some polarisation reaches 1 per μm at 1.77 eV, and each has done so by 2.22 eV. But they don't all reach it at once until 2.52 eV. By axis, it is first reached at 1.77 eV along a, 2.22 eV along b and 1.96 eV along c.", "Up to 9 eV, the mean ε₂, smoothed by 0.1 eV, has peaks of 11 at 3.5 eV and 9.7 at 4.2 eV.", "Light of 589 nm lies above the direct gap, so the index there is the real part of a complex one, which we haven't tested and which can change fast with the wavelength. The mean index rises by 0.4128 from 656 to 486 nm, for an Abbe number of 5.3, which doesn't count, since the crystal absorbs at or near those wavelengths.", "Sunlight (AM1.5G) offers 25.0 mA/cm² above the band gap of 1.61 eV, of which a film 500 nm thick on a mirror, with no reflection at its front, absorbs 18.1 by direct transitions. With only the radiative loss of a perfect absorber with that gap, a film's efficiency would be 21.8%.", "Spin–orbit coupling, which is left out, narrows the band gap by 0.07 eV, but hardly changes the least direct one.", "The remaining notes are on the crystal's structure and ground state.", "At its size, the gap in r²SCAN+rVV10 is typically 20 to 40% too narrow, by our tests, and can be under half the real one."]}, "run_times": {"this_property": ["HSE06 single point with band energies (12 atoms, 81 k-points, bands at 4 k-points): 47 s on 16 vCPUs (AMD EPYC).", "r²SCAN+rVV10 single point with independent-particle optics (12 atoms, 81 k-points, 163 bands, k·p interpolation between the k-points): 81 s on 4 vCPUs (AMD EPYC).", "r²SCAN+rVV10 single point with independent-particle optics (12 atoms, 81 k-points, 1 k-point for the optics, 39 empty bands): 33 s on 4 vCPUs (AMD EPYC).", "Together these used 20 vCPU-minutes."]}}